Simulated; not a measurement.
{"material": "amorphous Ti₅₀Cu₂₉B₂₁", "family": "amorphous metals", "design": {"base": "Ti", "second": "Cu", "second_percent": 29, "third": "B", "third_percent": 21, "fourth": null, "fourth_percent": 0}, "nominal_atomic_percent": {"B": 21.0, "Cu": 29.0, "Ti": 50.0}, "method": "The learned potential PET-MAD-S 1.6 cooled 6 melts of about 100 atoms (starting temperature 2900 to 3000 K) at 79 to 82 K/ps, with its pressure corrected to DFT's, to 45% of their starting temperature, and then to 300 K in a few ps. r²SCAN then relaxed each glass's atoms and volume at 0 K. So fast a quench leaves more disorder than a real glass has, and the composition may really crystallise or unmix. VASP then calculated the cells in r²SCAN at one k-point, without spin. A cell counts as relaxed if no force is over 0.15 eV/Å. A learned potential proposes how the ions follow a strain, and directions in which it slides are pinned. That can leave one cell's modulus a fifth too high. The moduli are Voigt's averages, an upper bound. Neighbours are counted within the mean of their solid-angle shells (but within 0.4 Å of the sum of their covalent radii for a pair of B or P with B, Si, P or Ge), and their means are over the atoms. The mean bond length averages each kind of bond's median. In the list of neighbours alone, the pairs of Ti with any metal are instead counted up to the first minimum in each pair's radial distribution function, pooled over our metallic glasses: 3.60 Å for Cu–Ti and 3.84 Å for Ti–Ti. Those minima are broad, and cutoffs that were 0.1 Å shorter would lower the count around Ti by 2%. The longest of those pairs needn't touch. The solid-angle shells leave out a large atom's furthest neighbours, so the mean coordination number is under this list's average of 13.0, and the mean bond length is shorter than it would be over this list's pairs. Counts up to those minima weren't in the check against measurements. The formation energy is from the elements' crystals and molecules, whose runs had their own cutoff and k-meshes, with no correction.", "check_against_measurements": {"summary": "Against measurements on amorphous metals, this method's mean error, and its root-mean-square error in a change, were: density 3% high and 9% (31 cases); Young's modulus 9% low and 17% (58 cases, and 2 with no value). Over amorphous materials of all sorts, they were 1% high and 2% for 50 bond lengths, and 1% high and 13% for 53 coordination numbers. No formation energy or thermal conductivity was compared. Magnetisations were compared almost only for alloys rich in Fe, Co and Ni. The spins start parallel, so a dilute alloy can keep a moment here and really be no ferromagnet, as Co₄₅Y₅₅ did, with 0.12 T.", "properties": {"density": {"bar": "missed, with an error in a change of 9%, against a bar of 5.5% and 80% for predicting no change", "least_change_taken_as_resolved": "10%"}, "Young's modulus": {"bar": "missed, with an error in a change of 17% (20% among films), against a bar of 11% and 81% for predicting no change", "least_change_taken_as_resolved": "22%"}}}, "density_g_per_cm3": {"mean": 5.661, "standard_error": 0.009, "cells": 6}, "youngs_modulus_gpa": null, "mean_coordination": {"mean": 11.857, "standard_error": 0.056, "cells": 6}, "mean_bond_length_angstrom": {"mean": 2.64, "standard_error": 0.002, "cells": 6}, "formation_energy_ev_per_atom": {"mean": -0.172, "standard_error": 0.005, "cells": 6}, "reuss_lower_bound_on_youngs_modulus_gpa": null, "neighbours": {"B": {"B": {"number": 1.063, "median_distance_angstrom": 1.748}, "Cu": {"number": 1.333, "median_distance_angstrom": 2.212}, "Ti": {"number": 6.421, "median_distance_angstrom": 2.368}}, "Cu": {"B": {"number": 0.966, "median_distance_angstrom": 2.212}, "Cu": {"number": 3.644, "median_distance_angstrom": 2.539}, "Ti": {"number": 7.328, "median_distance_angstrom": 2.741}}, "Ti": {"B": {"number": 2.697, "median_distance_angstrom": 2.368}, "Cu": {"number": 4.25, "median_distance_angstrom": 2.741}, "Ti": {"number": 8.493, "median_distance_angstrom": 3.001}}}, "notes_on_the_results": {"why_null": "Values of youngs_modulus_gpa and reuss_lower_bound_on_youngs_modulus_gpa that aren't known to be sound are left out."}, "run_times": ["melt and quench on the learned potential PET-MAD-S 1.6 (with VASP's single points, to correct its pressure), 6 runs (100 atoms): 4,229 to 7,739 s each on 4 vCPUs (AMD EPYC, Intel Xeon).", "r²SCAN relaxation in VASP, 6 runs (100 atoms): 812 to 2,172 s each on 16 vCPUs (AMD EPYC).", "r²SCAN elastic constants in VASP, 6 runs (100 atoms): 1,161 to 2,139 s each on 16 vCPUs (AMD EPYC, Intel Xeon)."]}